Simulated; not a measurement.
{"formula": "LiTlNd2Mo4O16", "space_group": "C2/c", "property": "point defect", "of": {"defect": "Nd vacancy"}, "method": {"name": "r²SCAN supercell at one k-point, searched from several starting structures in PBEsol, corrected for its size, and set against HSE06's band edges", "program": "VASP 6.6.1, with our DFT code for the band edges and the permittivity, and pydefect 0.10.1 for the correction", "known_error": "This sort of defect wasn't checked systematically, but donors' levels deeper than 0.1 eV were 0.4 eV from measured ones on average, and anion vacancies' 0.6 eV, and localised holes were up to 0.8 eV too deep; formation energies were 0.5 eV off for Schottky and Frenkel pairs, nearly all in halides, and a like calculation of neutral oxygen vacancies was 0.8 eV off."}, "notes": ["Charges from +1 to −3 were calculated, in a supercell of 144 atoms whose images lie 10.3 Å apart. There, at one mean-value k-point, away from Γ, VASP relaxed 52 defect structures with PBEsol, and then, with r²SCAN, the best at each charge that the defect held. A relaxation stops, often at its first step in the second functional, once it is predicted to gain under 4 meV more in the first or 8 meV in the second, and that gain is counted. One that runs out of steps may have up to 50 meV left. The size correction (after Kumagai and Oba) uses a static permittivity of 11.8 to 16.1 by axis.", "In such a compound of Mo and Tl, HSE06's gap may be too wide as well as too narrow, and the levels' depths err with it. The edges' error also passes into the formation energies of charged states, and of those with a shallow or localised carrier.", "The remaining notes are on the crystal's structure and ground state.", "Nd is calculated as trivalent, with its 4f electrons held in the core, so their moment and levels are left out. Its PAW file is pslibrary's, regenerated with an added f projector that was set by agreement with VASP.", "The gap in r²SCAN is usually too narrow, but the 4f levels that are left out, above all Pr's and Tb's, can really lie inside a wide gap, and make the real one narrower still.", "The ground state's values with spin–orbit coupling are our DFT code's without it, plus the changes that VASP finds in r²SCAN, since our DFT code can't add it with our PAW files that hold 4f electrons in the core."], "caution": "Some of these results are doubtful; see the notes after them.", "structure": {"cell": {"a": 5.331, "b": 12.956, "c": 19.656, "beta": 93.43}, "sites": [["Li", "4e", 0, 0.1848, 0.25], ["Tl", "4e", 0, 0.4649, 0.25], ["Nd", "8f", -0.0001, 0.3536, 0.0337], ["Mo", "8f", 0.0127, 0.2474, 0.6495], ["Mo", "8f", 0.0168, 0.0621, 0.0929], ["O", "8f", 0.1024, 0.0936, 0.3298], ["O", "8f", 0.1263, 0.3635, 0.8296], ["O", "8f", 0.1509, 0.1658, 0.0431], ["O", "8f", 0.1704, 0.2611, 0.5694], ["O", "8f", 0.2222, 0.044, 0.6022], ["O", "8f", 0.231, 0.2119, 0.715], ["O", "8f", 0.235, 0.1561, 0.8651], ["O", "8f", 0.2452, 0.4802, 0.5401]], "relaxed_in": "r²SCAN", "starting_structure": "a calculated one from the Materials Project"}, "values": {"host_band_gap_eV": 3.81, "stable_charges": [-1, -2, -3], "further_charges_may_be_stable": true, "transition_levels": [{"charges": "-1/-2", "above_valence_band_eV": null, "below_conduction_band_eV": null}, {"charges": "-2/-3", "above_valence_band_eV": 1.66, "below_conduction_band_eV": 2.15, "kind": "hole localised at the defect"}], "formation_energy_with_fermi_level_at_valence_band_top_eV": {"-1": null, "-2": 5.42, "-3": 7.08}, "formation_energy_with_fermi_level_in_mid_gap_eV": 1.36, "growth_for_these_energies": {"favours_the_defect": "most", "chemical_potentials_from_elements_at_0_K_eV": {"Nd": -8.96}, "in_equilibrium_with": ["O₂ gas at 1000 K and 1 bar", "solid Li₂MoO₄ from the Materials Project", "solid Nd₂Mo₄O₁₅ from the Materials Project", "solid Tl₂Mo₄O₁₃ from the Materials Project"]}, "opposite_growth": {"chemical_potentials_from_elements_at_0_K_eV": {"Nd": -5.48}, "in_equilibrium_with": ["solid Li₂MoO₄ from the Materials Project", "solid TlNdMo₂O₈ from the Materials Project", "solid MoO₂ from the Materials Project", "solid Nd₂MoO₆ from the Materials Project"], "adds_to_formation_energy_eV": 3.48}, "unpaired_electrons_outside_4f_shells": {"-2": 1, "-3": 0}}, "ground_state": {"method": "r²SCAN", "program": "our DFT code", "energy_above_hull_meV_per_atom": 0, "magnetic_order_without_4f_moments": "none"}, "notes_on_the_results": {"notes": ["Aligned by the mean electrostatic potential, HSE06's valence-band top lies 0.39 eV below r²SCAN's, and its conduction-band bottom 0.38 eV above r²SCAN's, whose gap is 3.05 eV with the supercell's settings. These values leave out spin–orbit coupling, which hardly changes the ground state's gap. The 4f electrons of Nd are held in the core, so any band edge, level or trapping that they would bring is left out. Unless it is said below, a deep level stays put while those edges move, so its depth changes by that edge's shift.", "The level (−1/−2) isn't given: a further hole may well be held like the one before it, but this method can't show how deeply. At the level (−2/−3) the hole is localised on a single Tl (one with 6 O neighbours). Its energy is taken from the orbital that it empties, in the distorted cell with that orbital filled, since r²SCAN would spread it out, and moves with the valence-band top from r²SCAN to HSE06. In our tests holes that spread this far over their neighbours came out 0.2 to 0.3 eV too deep in a cell of the usual size. It isn't known whether the defect can turn positive.", "At a charge of −3, its 8 nearest O (at first 2.37 to 2.57 Å away) move by 0.1 to 0.4 Å outwards. At a charge of −2 the defect has the localised hole. 47% of its orbital is on one Tl, with 13% in all on two O nearby. The Tl's 6 bonds to O, of 2.70 to 2.93 Å, change by between −0.44 and +0.02 Å. The Tl moves 0.51 Å relative to those neighbours.", "The following capture's numbers are only for information, and aren't settled, since the carrier is loosely trapped, and in GaN such a one's emission came out 0.8 eV too low. At a charge of −2 the defect can capture an electron from the conduction-band bottom, which frees 2.15 eV. The atoms then move, by 7.9 amu^½ Å in mass-weighted distance, and give 0.89 eV to phonons, so the emission peaks at 1.26 eV. Of that relaxation, 0.08 eV is the correction for the cell's size, mostly for the ions' polarisation beyond it. The motion and its forces are only those within the cell. By the forces that set off that motion, the phonons' mean energy is 58 meV, and so the Huang–Rhys factor is 15. That makes the band 0.54 eV wide at half its height in the cold, and 0.60 eV at 300 K. The two states' parabolas cross 0.45 eV up, which is the classical barrier to capture without light. Any error in HSE06's gap passes into these energies.", "At a charge of +1 at least one starting structure didn't settle, or rearranged the whole cell, and is left out. At a charge of −1 or above, the vacancy's holes can bond the anions around it in many ways. So further starting structures brought those anions together, or moved one towards the empty site. The most promising new structures, if any, were also relaxed in r²SCAN, and count where it finds them clearly lower. A still lower one isn't ruled out.", "These further numbers aren't settled. States at a charge of +1, 0 and −1 aren't counted, since this method can't put a further, loosely held hole on the same footing as the trapped first one. If they are counted, then by r²SCAN's own states, at +1, 0, −1, −2 and −3, without the trapped one, the metastable (0/−1) lies 0.81 eV above the valence-band top, (+1/−1) lies 0.93 eV above the valence-band top, (−1/−3) lies 1.31 eV above the valence-band top and the metastable (−1/−2) lies 1.35 eV above the valence-band top.", "With the Fermi level at the valence-band top, Li on Nd's site and a distant vacancy of Li together cost 0.5 eV less, so there this vacancy may turn into such a pair. By this method a hole also traps itself in the perfect crystal, by 0.63 eV, so no more than the rest of its depth binds it to the defect. Whether a charge more positive than −1 is stable isn't known, since that turns on an energy that this method can't give.", "These numbers aren't settled, and are only for information. With the Fermi level at the valence-band top, the formation energy came out at 5.00 eV or less at a charge of 0 and 5.17 eV or less at −1. A bound isn't a run's energy, but that of the next charge with a weakly bound carrier added.", "O₂ is taken as no richer than at 1000 K and 1 bar, and all else is at 0 K. With the Fermi level less than 1.45 eV below the conduction-band bottom its energy is below zero, so it would form until it had pushed the Fermi level back."]}, "run_times": {"this_property": ["Our DFT code, r²SCAN single point, 2 runs (48 atoms): 14 s (20 k-points) and 26 s (75 k-points) on 16 vCPUs (Intel Xeon).", "Our DFT code, HSE06 single point with band energies (48 atoms, 12 k-points, bands at 2 k-points): 4.5 min on 32 vCPUs (Intel Xeon).", "Our DFT code, r²SCAN single point with band energies (48 atoms, 45 k-points, bands at 4 k-points): 31 s on 16 vCPUs (Intel Xeon).", "Our DFT code, r²SCAN DFPT Γ-point phonons, permittivity and Born charges with their ground state (48 atoms, 20 k-points, 72-point k-mesh for the field's response in a reduced basis): 1.8 h on 16 vCPUs (Intel Xeon).", "pydefect, finite-size charge corrections, 63 runs: 2 to 12 s each on 4 vCPUs, summing to 3.2 min.", "Its runs, timed or not, include those on the perfect crystal, and any on an element, but not those behind its hull of competing phases."]}}